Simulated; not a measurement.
{"formula": "HfPTe", "space_group": "Immm", "property": "optical response and colour of a metal", "method": {"name": "r²SCAN", "program": "dft", "known_error": "In our tests on 21 metals, its reflectance near 633 nm missed the measured one by 4 percentage points in the median, but by 19 to 28 in copper, TiN and AuAl₂, and in an earlier test by 38 in VN."}, "notes": ["The spectrum is that of independent particles, without local fields or spin–orbit coupling. The free electrons' damping isn't calculated, but taken as 0.1 eV. The transitions between bands are smeared by 0.1 eV, and their lifetimes, which would smooth peaks and dips, are left out.", "A reflectance is a flat surface's at normal incidence, and the colour is that of its mirror reflection in daylight. They and ε are means over polarisations. The film is free-standing and has that mean ε, and the sunlight is AM1.5G. The sphere is far smaller than the wavelength, and a value for a range is a mean over photon energy. The dip is the lowest clear local minimum from 390 to 750 nm, and its place is only rough."], "caution": "Some of these results are doubtful; see the notes after them.", "values": {"unscreened_plasma_energy_of_free_electrons_eV": null, "polarisation_of_plasmon_and_onset": "none, as they are those of the mean ε", "lowest_plasmon_eV": null, "interband_onset_eV": null, "reflectance_percent": {"450 nm": 40, "550 nm": 39, "633 nm": 38, "650 nm": 38}, "permittivity_at_633_nm": {"ε1": 12, "ε2": 9.4}, "dip_in_reflectance": {"wavelength_nm": 520, "reflectance_percent": 38}, "interband_ε2": {"0.5 eV": 25, "0.75 eV": 16, "1 eV": 16, "1.25 eV": 13, "1.5 eV": 11, "2 eV": 9.8, "3 eV": 11, "5 eV": 13}, "colour_CIELAB": {"L*": 68, "a*": 1, "b*": -1, "C*": 2}, "sunlight_absorbed_by_an_opaque_piece_percent": 59, "daylight_through_a_10_nm_film_percent": 37, "width_of_hyperbolic_range_eV": 0.0, "absorption_of_a_small_sphere_in_water_um2_per_um3": {"400 to 700 nm": 9.1, "700 to 1350 nm": 4.4}, "mean_interband_ε2_from_800_to_2500_nm": 15}, "structure": {"cell": {"a": 3.657, "b": 5.662, "c": 13.133}, "sites": [["Hf", "4i", 0, 0, 0.3781], ["P", "4g", 0, 0.3025, 0], ["Te", "4j", 0.5, 0, 0.2021]], "relaxed_in": "r²SCAN", "starting_structure": "a calculated one from the Alexandria database"}, "ground_state": {"method": "r²SCAN", "program": "dft", "energy_above_hull_meV_per_atom": 47, "magnetic_order": "none"}, "notes_on_the_results": {"notes": ["In this method it is a semimetal, whose few free carriers depend on how the Fermi level is smeared. Their plasma energy comes out about 1.0 eV (1.2 along a, 1.0 along b and 0.9 along c), which is too rough to count as a value, and the plasmon gets none either.", "Up to 8 eV, the mean ε₂ of the transitions between bands has a local peak of 17 at 3.7 eV. It is already over 1 at 0.3 eV, the lowest energy that is looked at, so no onset is given.", "At 633 nm, by axis, ε is 4.3 + 11i along a, 19 + 12i along b and 11 + 5.0i along c. Depending on the polarisation, it reflects 38% along a, 45% along b and 32% along c, a contrast of 13 points.", "The absorption of a small sphere of it in water has no strong, clear peak between 0.5 and 5 eV, but rises to 38 μm² per μm³ by 5 eV. The sphere's plasmon needs ε₁ near −3.5 and a small ε₂.", "From 5.29 eV to 5.69 eV, ε₁ is negative for one polarisation and positive for another, and that is the widest of several such stretches. But to count as hyperbolic it has to be larger in size than ε₂ in both, and no such range is 0.05 eV wide. Within that stretch it comes nearest at 5.52 eV, where ε is 0.80 + 9.6i along a, −1.8 + 10i along b and −2.0 + 13i along c.", "The remaining notes are on the crystal's structure and ground state.", "Spin–orbit coupling takes the ground state's density of states at the Fermi level from 0.07 to 0.05 per eV per atom."]}, "run_times": {"this_property": ["r²SCAN single point with independent-particle optics (6 atoms, 480 k-points, 240-point k-mesh for the optics, 97 bands, k·p interpolation between the k-points): 65 s on 4 vCPUs (AMD EPYC)."]}}